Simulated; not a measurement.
{"formula": "TaWAl2", "space_group": "Pm", "property": "electric field gradients and quadrupole couplings", "method": {"name": "r²SCAN", "program": "dft", "known_error": "In our tests on 74 crystals, 83 quadrupole couplings of various elements lay typically 10% from the measured ones, and within 25% four times in five, though small ones can be far off."}, "notes": ["The gradients are for atoms at rest. Vzz is the tensor's principal value of largest size. A coupling is the size of eQVzz/h, for the isotope's tabulated quadrupole moment Q (Stone, IAEA, INDC(NDS)-0833, 2021). A site's number counts its element's sites in the structure's order.", "Spin–orbit coupling is left out, which can move the gradients at and beside Ta and W. In our tests it moved some heavy elements' by next to nothing, and Bi's in Bi₂Se₃ by over half.", "We haven't compared a gradient at W with measurement, so the known error doesn't cover it."], "caution": "Some of these results are doubtful; see the notes after them.", "values": {"sites": {"Ta": {"Vzz_1e21_V_per_m2": 14.8, "asymmetry": 0.81, "isotope": "181Ta", "quadrupole_coupling_size_MHz": 1132, "highest_NQR_line_MHz": 226}, "W": {"Vzz_1e21_V_per_m2": 17.6, "asymmetry": 0.89}, "Al1": {"Vzz_1e21_V_per_m2": -2.09, "asymmetry": 0.41, "Vzz_axis": "at 14° to its shortest bond (to Ta)", "isotope": "27Al", "quadrupole_coupling_size_MHz": 7.4, "highest_NQR_line_MHz": 2.15}, "Al2": {"Vzz_1e21_V_per_m2": -1.62, "asymmetry": 0.84, "Vzz_axis": "towards a neighbouring W", "isotope": "27Al", "quadrupole_coupling_size_MHz": 5.74, "highest_NQR_line_MHz": 1.56}}}, "structure": {"cell": {"a": 2.784, "b": 4.506, "c": 5.089, "beta": 97.1}, "sites": [["Ta", "1a", 0, 0, 0], ["W", "1b", 0.1784, 0.5, 0.7211], ["Al", "1a", 0.5575, 0, 0.5035], ["Al", "1b", 0.5969, 0.5, 0.2255]], "relaxed_in": "r²SCAN", "starting_structure": "a calculated one from the Alexandria database"}, "ground_state": {"method": "r²SCAN", "program": "dft", "energy_above_hull_meV_per_atom": 100, "magnetic_order": "none"}, "notes_on_the_results": {"notes": ["By Löwdin's projections, Al1's p orbital along the axis of Vzz holds 0.87 electrons, and the two across it 0.74 each on average; Al2's p orbital along the axis of Vzz holds 0.85 electrons, and the two across it 0.74 each on average. These counts move charge from anions to cations, so they compare only between sites with like neighbours, and to about 0.03 electron. In our tests an imbalance of under 0.2 electron followed the gradient poorly.", "At Ta and W, a coarser mesh of k-points may change the gradient by up to a quarter, or by 0.04 × 10²¹ V/m² where it is small.", "Where the asymmetry is near 1, Vzz's sign and axis say little."]}, "run_times": {"this_property": ["r²SCAN single point with electric field gradients, 2 runs (4 atoms): 17 s (6,240 k-points) and 45 s (16,320 k-points) on 16 vCPUs (AMD EPYC).", "r²SCAN single point (4 atoms, 3,400 k-points): 18 s on 16 vCPUs (AMD EPYC).", "Together these used 21 vCPU-minutes."]}}